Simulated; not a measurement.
{"formula": "NaIn5I6", "space_group": "C2/m", "property": "Bader charges", "method": {"name": "r²SCAN+rVV10, with Bader's analysis of the density", "program": "our DFT code", "known_error": "In our tests on over 100 crystals, our DFT code's and VASP's mean charges of an element differed by 0.01 e in the median, and by about 0.3 e at most, in perchlorates, where our DFT code's match a calculation with all the electrons."}, "notes": ["A Bader charge is not an oxidation state: in a salt it's usually smaller, and in an alloy it also counts how the atoms share the space.", "Our own script averages the atoms' charges, and gives any maximum of the density on a bond between two like atoms of a non-metal or metalloid to those atoms.", "The values leave out spin–orbit coupling.", "The remaining notes are on the crystal's structure and ground state.", "The gap of a halide in r²SCAN+rVV10 is typically 25 to 35% too narrow, by our tests."], "structure": {"cell": {"a": 8.425, "b": 14.239, "c": 8.345, "beta": 108.82}, "sites": [["Na", "2a", 0, 0, 0], ["In", "2d", 0, 0.5, 0.5], ["In", "4g", 0, 0.3354, 0], ["In", "4h", 0, 0.1713, 0.5], ["I", "4i", 0.2297, 0, 0.7447], ["I", "8j", 0.2332, 0.158, 0.2333]], "relaxed_in": "r²SCAN+rVV10", "starting_structure": "a calculated one from the Alexandria database"}, "values": {"mean_charges_e": {"Na": 0.87, "In": 0.63, "I": -0.67}, "mean_basin_volumes_Å3": {"Na": 10.5, "In": 32.2, "I": 50.4}}, "ground_state": {"method": "r²SCAN+rVV10", "program": "our DFT code", "energy_above_hull_meV_per_atom": 57, "magnetic_order": "none"}, "run_times": {"this_property": ["Our DFT code, r²SCAN+rVV10 single point with Bader charges (12 atoms, 84 k-points): 18 s on 16 vCPUs (Intel Xeon)."]}}